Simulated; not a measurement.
{"material": "Hg2Cd", "space_group": "I4/mmm (139)", "method": "Plane-wave PAW DFT in our DFT code, on a perfect, fully ordered crystal, which may really be disordered, or stable only at another pressure or temperature. The main method, r²SCAN, relaxed it at 0 K within its space group, and searched its primitive cell for a lower electronic or magnetic state. Its Fermi surface is in r²SCAN, PBEsol, LAK (the meta-GGA of Lebeda, Aschebrock and Kümmel), HSE06 and r²SCAN with spin–orbit coupling, all from that structure and any moments, with no further search. Spin–orbit coupling is left out unless it's named. The interpolated bands were cut into sheets at a row of energies, for a thermal mean at 295 K, and Chambers's formula was summed over the electrons' semiclassical orbits on them, without magnetic breakdown. Except in any section on phonons, the scattering isn't calculated. Every state is assumed to have either the same mean free path λ or the same relaxation time, whose size then cancels from the weak-field Hall coefficient. In r²SCAN, PBEsol, LAK, HSE06 and r²SCAN with spin–orbit coupling the sheets are the program's coarser ones, since the run with the usual ones failed. The Hall tensors for assumed scattering in r²SCAN, PBEsol, LAK, HSE06 and r²SCAN with spin–orbit coupling, at 295 K, and any bands' parts of them, come instead from further runs, in which our own code summed the weak-field limit of Chambers's formula over the sheets' triangles, with no orbits. Those sheets were cut at the usual accuracy, though in r²SCAN, PBEsol, LAK, HSE06 and r²SCAN with spin–orbit coupling without the program's optional refinement.", "definitions": "The Hall tensor R is that of E = (R B) × J, and is negative for electrons. Its mean is a third of its trace. The Hall density is 1/|eR|, from that mean, and counts the carriers only for a single round pocket. ρλ is the resistivity times an equal path, and its mean is that of the mean conductivity. The Hall mobility is the size of the mean R over the mean resistivity, so in an anisotropic metal it mixes directions. It's left out where the anisotropy is extreme, or puts it above the mobility for every choice of axes. The ballistic conductance is per area of the named plane. x lies along a, y in the plane of a and b, and z at right angles to both.", "tests": "Our tests, as shares of a Hall tensor's largest component (or of 0.5e-10 m³/C, if that is more), for assumed scattering: in the main method, finer meshes and sheets moved about 4,000 metals' tensors at 0 K by a median 0.3%, about one in 100 by over 10%, and the worst by 56%. Our own sum over the triangles stands in for the orbits where the usual sheets failed, where ρλ differs over tenfold between directions, or where the tensors at 0 and 295 K lie very far apart. In PBEsol, VASP with BoltzTraP2 repeated 131 cells of up to 8 atoms within a median 2.5% for equal paths and 5% for equal times, though a tenth were over about 20% off, and the worst 73%. The finer settings moved the mean transverse magnetoresistance at 100 T nm by a median 0.3% of itself and up to 20%, where it's over 0.001%. HSE06's k-mesh is twice as coarse as the others', and neither it nor the phonons' meshes were tested.", "lab_check": "Our Hall coefficients missed their lab check, which was fixed beforehand for equal paths. In 15 nonmagnetic compounds at room temperature, two of them silicides and none an aluminide, the main method's differed from the measured ones by a median 59%, with one sign wrong, and 5 of 14 elements' signs were wrong too. For equal times the compounds' differed by 57%, with no sign wrong. With the phonons' own scattering they differed by 39%, with no sign wrong, in the 14 that gave a value. Most of the measurements are of films or were read off figures, and three doubtful ones were left out. Other studies of three of our worst misses, which we looked for only afterwards, differ from those used by up to tenfold and lie nearer to ours, so these figures may overstate our errors up to twofold.", "series": ["Crystals in I4/mmm with 1 Cd and 2 X in the primitive cell: Hall coefficients"], "doubts": ["Some of these results are doubtful; see the notes after them."], "with_the_phonons'_scattering": {"method": "The linearised Boltzmann equation was solved at 295 K, at each functional's own 0 K lattice and without spin–orbit coupling, with harmonic phonons and their couplings from density-functional perturbation theory. It leaves out thermal expansion, anharmonicity, defects and all other scattering. The mean free path is ρλ over the resistivity, averaged over three axes.", "doubts": ["Some of these results are doubtful; see the notes after them."], "by_method": {"PBEsol": {"Hall_coefficient_1e-10_m3_C": {"field along a": 0.092, "field along c": 0.502, "mean": 0.229}, "resistivity_uohm_cm": {"along a": 18.5, "along c": 14.1, "mean": 16.8}, "mean_free_path_nm": 6.52, "Hall_mobility_cm2_V_s": 1.4, "cell_lengths_A": [3.95, 3.95, 8.605]}}, "no_result": {"r²SCAN": "Its harmonic phonons have imaginary modes, of up to 1.7i meV, beside which the scattering has no converged value.", "RPBE": "Its harmonic phonons have imaginary modes, of up to 2.7i meV, beside which the scattering has no converged value."}, "the_resistivity's_lab_check": "This method missed its lab check. At room temperature the main method differed from the measured phonon-limited resistivities of 10 compounds by a factor of 1.6 on average (7 too low). Studies of one compound can differ by 70%. It differed from 16 less certain values, most of which include defects' resistance, by a factor of 1.9 on average (15 too low).", "notes_on_the_results": {"doubts": ["In PBEsol the program warned that its phonons hadn't converged with their meshes."]}}, "Hall_coefficient_at_295_K_for_assumed_scattering_1e-10_m3_C": {"r²SCAN": {"equal_mean_free_paths": {"field along a": 0.54, "field along c": 0.323, "mean": 0.468}, "equal_relaxation_times": {"field along a": -0.45, "field along c": 0.093, "mean": -0.269}}, "PBEsol": {"equal_mean_free_paths": {"field along a": 0.446, "field along c": 0.253, "mean": 0.382}, "equal_relaxation_times": {"field along a": -0.438, "field along c": 0.024, "mean": -0.284}}, "LAK": {"equal_mean_free_paths": {"field along a": 0.559, "field along c": 0.419, "mean": 0.513}, "equal_relaxation_times": {"field along a": -0.65, "field along c": 0.021, "mean": -0.426}}, "HSE06": {"equal_mean_free_paths": {"field along a": 0.617, "field along c": 0.201, "mean": 0.479}, "equal_relaxation_times": {"field along a": -0.286, "field along c": -0.055, "mean": -0.209}}, "r²SCAN with spin–orbit coupling": {"equal_mean_free_paths": {"field along a": 1.2, "field along c": 0.456, "mean": 0.951}, "equal_relaxation_times": {"field along a": -0.242, "field along c": -0.023, "mean": -0.169}}}, "its_mean_for_equal_paths": {"sign": "All 5 methods with a value have it positive, though they share that assumption.", "range_across_methods_1e-10_m3_C": 0.569, "as_percent_of_their_mean_size": 100.0, "equal_times_give_the_opposite_sign_in": ["r²SCAN", "PBEsol", "LAK", "HSE06", "r²SCAN with spin–orbit coupling"]}, "by_band_in_r²SCAN_for_equal_paths": {"about": "The bands near the Fermi level, upwards in energy, but for those with next to no part. Two that a screw axis sticks together on a face of the zone count as one.", "bands": [{"percent_of_the_conductivity": 6.5, "part_of_the_mean_Hall_coefficient_1e-10_m3_C": 0.438}, {"percent_of_the_conductivity": 50.0, "part_of_the_mean_Hall_coefficient_1e-10_m3_C": 2.35}, {"percent_of_the_conductivity": 39.6, "part_of_the_mean_Hall_coefficient_1e-10_m3_C": -1.6}, {"percent_of_the_conductivity": 3.9, "part_of_the_mean_Hall_coefficient_1e-10_m3_C": -0.717}]}, "magnetoresistance": {"about": "The rise of the resistivity in a field, in % and to no finer than 0.001, for equal paths. It depends only on the field times the path. A mean is over fields and currents along x, y and z. These values have no lab check.", "transverse_mean": {"r²SCAN": {"100 T nm": 2.0, "1000 T nm": 42.0}, "PBEsol": {"100 T nm": 2.0, "1000 T nm": 42.0}, "LAK": {"100 T nm": 1.9, "1000 T nm": 41.0}, "HSE06": {"100 T nm": 2.1, "1000 T nm": 44.0}, "r²SCAN with spin–orbit coupling": {"100 T nm": 1.7, "1000 T nm": 40.0}}, "longitudinal_mean": {"r²SCAN": {"100 T nm": 1.4, "1000 T nm": 24.0}, "PBEsol": {"100 T nm": 1.4, "1000 T nm": 24.0}, "LAK": {"100 T nm": 1.4, "1000 T nm": 24.0}, "HSE06": {"100 T nm": 1.5, "1000 T nm": 24.0}, "r²SCAN with spin–orbit coupling": {"100 T nm": 1.2, "1000 T nm": 22.0}}, "in_r²SCAN_at_100_T_nm": {"field along x": {"current along x": 1.4, "current along y": 1.6, "current along z": 3.1}, "field along y": {"current along x": 1.6, "current along y": 1.4, "current along z": 3.1}, "field along z": {"current along x": 1.2, "current along y": 1.2, "current along z": 1.6}}}, "Fermi_surface": {"r²SCAN": {"rho_lambda_1e-16_ohm_m2": {"along a": 12.9, "along c": 9.41, "mean": 11.5}, "mean_speed_1e5_m_s": 14.2, "ballistic_conductance_1e15_S_m2": {"(001)": 0.721, "(100)": 0.59, "(110)": 0.592, "(101)": 0.641, "(111)": 0.621}}, "PBEsol": {"rho_lambda_1e-16_ohm_m2": {"along a": 12.5, "along c": 9.2, "mean": 11.2}, "mean_speed_1e5_m_s": 13.9, "ballistic_conductance_1e15_S_m2": {"(001)": 0.739, "(100)": 0.609, "(110)": 0.611, "(101)": 0.66, "(111)": 0.641}}, "LAK": {"rho_lambda_1e-16_ohm_m2": {"along a": 13.4, "along c": 9.49, "mean": 11.8}, "mean_speed_1e5_m_s": 14.0, "ballistic_conductance_1e15_S_m2": {"(001)": 0.711, "(100)": 0.573, "(110)": 0.576, "(101)": 0.625, "(111)": 0.604}}, "HSE06": {"rho_lambda_1e-16_ohm_m2": {"along a": 12.2, "along c": 9.8, "mean": 11.3}, "mean_speed_1e5_m_s": 15.4, "ballistic_conductance_1e15_S_m2": {"(001)": 0.708, "(100)": 0.616, "(110)": 0.621, "(101)": 0.659, "(111)": 0.646}}, "r²SCAN with spin–orbit coupling": {"rho_lambda_1e-16_ohm_m2": {"along a": 13.3, "along c": 10.4, "mean": 12.1}, "mean_speed_1e5_m_s": 13.5, "ballistic_conductance_1e15_S_m2": {"(001)": 0.662, "(100)": 0.566, "(110)": 0.57, "(101)": 0.612, "(111)": 0.596}}}, "at_0_K": {"Hall_coefficient_1e-10_m3_C": {"r²SCAN": {"equal_mean_free_paths": {"field along a": 0.533, "field along c": 0.327, "mean": 0.464}, "equal_relaxation_times": {"field along a": -0.451, "field along c": 0.095, "mean": -0.269}}}, "largest_change_of_a_component_with_finer_meshes_and_sheets_in_r²SCAN": {"equal_mean_free_paths": {"1e-10_m3_C": 0.001, "percent_of_the_largest_component": 0.3}, "equal_relaxation_times": {"1e-10_m3_C": 0.0, "percent_of_the_largest_component": 0.1}}}, "second_code": {"method": "VASP 6.6.1's PBEsol bands on the same structure, interpolated by BoltzTraP2 and summed at 295 K by our own code. That interpolation converges slowly where bands cross, so its values on a coarser mesh are given too.", "Hall_coefficient_1e-10_m3_C_from_6072_distinct_k_points": {"equal_mean_free_paths": {"field along a": 0.555, "field along c": 0.208, "mean": 0.44}, "equal_relaxation_times": {"field along a": -0.346, "field along c": 0.062, "mean": -0.21}}, "Hall_coefficient_1e-10_m3_C_from_2601_distinct_k_points": {"equal_mean_free_paths": {"field along a": 0.678, "field along c": 0.189, "mean": 0.515}, "equal_relaxation_times": {"field along a": -0.329, "field along c": -0.074, "mean": -0.244}}, "largest_difference_from_dft's_PBEsol_as_percent_of_its_largest_component": {"equal_mean_free_paths": 24.0, "equal_relaxation_times": 21.0}}, "copper_calculated_likewise": {"Hall_coefficient_at_295_K_1e-10_m3_C": {"with_the_phonons'_scattering": {"r²SCAN": -0.399, "PBEsol": -0.389, "RPBE": -0.477}, "equal_mean_free_paths": {"r²SCAN": -0.357, "PBEsol": -0.358, "LAK": -0.35, "HSE06": -0.375}, "equal_relaxation_times": {"r²SCAN": -0.452, "PBEsol": -0.453, "LAK": -0.444, "HSE06": -0.472}}, "transverse_magnetoresistance_at_100_T_nm_percent": {"r²SCAN": 0.027, "PBEsol": 0.027, "LAK": 0.027, "HSE06": 0.028}}, "structure_in_r²SCAN": {"conventional_cell": {"lengths_A": [4.0687, 4.0687, 8.6165], "angles_deg": [90.0, 90.0, 90.0]}, "primitive_vectors_A": [[-2.0343, 2.0343, 4.3082], [2.0343, -2.0343, 4.3082], [2.0343, 2.0343, -4.3082]], "fractional_sites": [["Hg", 0.3328, 0.3328, 0.0], ["Hg", 0.6672, 0.6672, 0.0], ["Cd", 0.0, 0.0, 0.0]]}, "notes_on_the_results": {"doubts": ["Its lattice has imaginary harmonic phonons at 295 K in r²SCAN and RPBE, of up to 2.7i meV. Whether the real crystal keeps this structure wasn't calculated. In r²SCAN and RPBE the program warned that its phonons hadn't converged with their meshes.", "The mean Hall coefficient's sign depends on the scattering: r²SCAN's for equal paths is the opposite of that for equal times, and so may be wrong.", "In r²SCAN its bands' parts of the mean Hall coefficient for equal paths nearly cancel, so unequal scattering could change even its sign."]}, "run_times": ["r²SCAN relaxation of the crystal, with a search for lower electronic states, in our DFT code (3 atoms): 124 s on 32 vCPUs (AMD EPYC).", "r²SCAN Fermi sheets at 295 K, with their orbits in a magnetic field, in our DFT code, in which at least one calculation stopped for want of memory: 79 s on 16 vCPUs (Intel Xeon).", "r²SCAN Fermi sheets at 295 K, with their orbits in a magnetic field, in our DFT code (3 atoms): 55 s on 16 vCPUs (AMD EPYC).", "r²SCAN Fermi sheets at 0 K, with their orbits in a magnetic field, in our DFT code, 2 runs (3 atoms): 34 to 278 s each on 16 vCPUs (AMD EPYC 9755, Intel Xeon).", "PBEsol Fermi sheets at 295 K, with their orbits in a magnetic field, in our DFT code, in which at least one calculation stopped for want of memory: 37 s on 16 vCPUs (AMD EPYC).", "PBEsol Fermi sheets at 295 K, with their orbits in a magnetic field, in our DFT code (3 atoms): 38 s on 16 vCPUs (Intel Xeon).", "LAK Fermi sheets at 295 K, with their orbits in a magnetic field, in our DFT code, in which at least one calculation stopped for want of memory: 165 s on 16 vCPUs (Intel Xeon).", "LAK Fermi sheets at 295 K, with their orbits in a magnetic field, in our DFT code (3 atoms): 70 s on 16 vCPUs (AMD EPYC 9755).", "HSE06 Fermi sheets at 295 K, with their orbits in a magnetic field, in our DFT code, in which at least one calculation stopped for want of memory: 57 s on 16 vCPUs (AMD EPYC).", "HSE06 Fermi sheets at 295 K, with their orbits in a magnetic field, in our DFT code (3 atoms): 62 s on 16 vCPUs (AMD EPYC).", "r²SCAN with spin–orbit coupling Fermi sheets at 295 K, with their orbits in a magnetic field, in our DFT code, in which at least one calculation stopped for want of memory: 181 s on 16 vCPUs (Intel Xeon).", "r²SCAN with spin–orbit coupling Fermi sheets at 295 K, with their orbits in a magnetic field, in our DFT code (3 atoms): 116 s on 16 vCPUs (Intel Xeon).", "r²SCAN phonons and their Hall coefficient, in our DFT code (3 atoms): 882 s on 32 vCPUs (AMD EPYC).", "PBEsol relaxation of the crystal, with a search for lower electronic states, in our DFT code (3 atoms): 108 s on 32 vCPUs (Intel Xeon).", "PBEsol phonons and their Hall coefficient, in our DFT code (3 atoms): 1,003 s on 32 vCPUs (Intel Xeon).", "RPBE relaxation of the crystal, with a search for lower electronic states, in our DFT code (3 atoms): 126 s on 32 vCPUs (AMD EPYC).", "RPBE phonons and their Hall coefficient, in our DFT code (3 atoms): 913 s on 32 vCPUs (Intel Xeon).", "r²SCAN Fermi sheets at 295 K, for the sum over their triangles, in our DFT code (3 atoms): 43 s on 16 vCPUs (Intel Xeon).", "PBEsol Fermi sheets at 295 K, for the sum over their triangles, in our DFT code (3 atoms): 23 s on 16 vCPUs (AMD EPYC).", "LAK Fermi sheets at 295 K, for the sum over their triangles, in our DFT code (3 atoms): 27 s on 16 vCPUs (AMD EPYC).", "HSE06 Fermi sheets at 295 K, for the sum over their triangles, in our DFT code (3 atoms): 78 s on 16 vCPUs (Intel Xeon).", "r²SCAN with spin–orbit coupling Fermi sheets at 295 K, for the sum over their triangles, in our DFT code (3 atoms): 71 s on 16 vCPUs (AMD EPYC)."]}